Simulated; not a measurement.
{"formula": "C2H7N7O", "space_group": "P2_1/c", "property": "orbital make-up of the electronic states", "method": {"name": "r²SCAN+rVV10, with Löwdin's projections of the states", "program": "our DFT code", "known_error": "In our tests on 61 crystals, our DFT code and VASP agreed within 0.05 eV on a centre and 1 point on a share nine times in ten, but another choice of orbitals often changes a share by 10 to 60% of itself, and typically moves a centre by 0.1 eV, or by 0.3 for an early metal's d and 0.7 for a metal's p."}, "notes": ["Our DFT code projects the states on free atoms' orbitals, made orthogonal by Löwdin's method, and our own script averages over energy, so counts and shares are approximate.", "A shell's centre is the mean energy of the middle 80% of its filled states, over all its element's atoms, and its marks are the means around their 10% and 90% points. Its count includes its share of the bonds, so a formally empty shell has one too.", "Energies are from the valence-band top, and states are counted down to −12 eV. A shell may have gaps between its marks, so its centre is a mean and needn't be a level. Weight in a distant band can pull a mark far out, and the centre too.", "The shares of the highest filled and the lowest empty state are means over any states that are degenerate with them. Those within 0.3 eV can differ, since a flatter band nearby can outweigh that state.", "The rest of the states lies in shells that aren't named, such as most elements' outer s, or in no orbital, as between the atoms.", "The remaining notes are on the crystal's structure and ground state.", "In a crystal of molecules, the gap in r²SCAN+rVV10 was typically 35 to 45% narrower than by G₀W₀ in our tests."], "caution": "Some of these results are doubtful; see the notes after them.", "structure": {"cell": {"a": 3.435, "b": 17.31, "c": 9.648, "beta": 99.29}, "sites": [["C", "4e", 0.1354, 0.1548, 0.0766], ["C", "4e", 0.3409, 0.0327, 0.6724], ["H", "4e", 0.0926, 0.0635, 0.4575], ["H", "4e", 0.0614, 0.5539, 0.3588], ["H", "4e", 0.0534, 0.6927, 0.6227], ["H", "4e", 0.1772, 0.5723, 0.5408], ["H", "4e", 0.2287, 0.2409, 0.4911], ["H", "4e", 0.4586, 0.2259, 0.2171], ["H", "4e", 0.4467, 0.1302, 0.2659], ["O", "4e", 0.2274, 0.5364, 0.1841], ["N", "4e", 0.0101, 0.584, 0.445], ["N", "4e", 0.1032, 0.2059, 0.9729], ["N", "4e", 0.2703, 0.0763, 0.5533], ["N", "4e", 0.3149, 0.1746, 0.2067], ["N", "4e", 0.4288, 0.1465, 0.5796], ["N", "4e", 0.4055, 0.6464, 0.7902], ["N", "4e", 0.4493, 0.578, 0.7288]], "relaxed_in": "r²SCAN+rVV10", "starting_structure": "a calculated one from the Materials Cloud three-dimensional crystals database, as copied in the data set Massive Atomic Diversity"}, "values": {"filled_shells": {"C 2p": {"electrons_per_atom": 1.8, "centre_eV": -6.4, "lower_mark_eV": -10.3, "upper_mark_eV": -3.1}, "H 1s": {"electrons_per_atom": 0.5, "centre_eV": -7.87, "lower_mark_eV": -10.7, "upper_mark_eV": -5.8}, "O 2p": {"electrons_per_atom": 4.8, "centre_eV": -3.08, "lower_mark_eV": -6.9, "upper_mark_eV": -0.2}, "N 2p": {"electrons_per_atom": 3.7, "centre_eV": -4.94, "lower_mark_eV": -10.2, "upper_mark_eV": -0.8}}, "shares_within_0.3_eV_of_the_valence_band_top_percent": {"N 2p": 58, "O 2p": 34, "C 2p": 5, "the rest": 2}, "shares_within_0.3_eV_of_the_conduction_band_bottom_percent": {"N 2p": 91, "C 2p": 2, "H 1s": 1, "O 2p": 1, "the rest": 5}, "shares_of_the_highest_filled_state_percent": {"N 2p": 62, "O 2p": 30, "C 2p": 6, "the rest": 1}, "shares_of_the_lowest_empty_state_percent": {"N 2p": 90, "C 2p": 2, "H 1s": 1, "the rest": 6}}, "ground_state": {"method": "r²SCAN+rVV10", "program": "our DFT code", "energy_above_hull_meV_per_atom": 112, "magnetic_order": "none"}, "notes_on_the_results": {"notes": ["What a shell has below the lowest energy that is counted, as in the 2s bands of N, O and F, is left out, so its count can be short. That limit may run through a band here, so the marks and centres of C 2p, H 1s and N 2p may depend on it."]}, "run_times": {"this_property": ["Our DFT code, r²SCAN+rVV10 single point with density of states (68 atoms, 72 k-points, 384-point k-mesh for the density of states): 84 s on 16 vCPUs (AMD EPYC)."]}}